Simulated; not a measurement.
{"series": "Permittivity and gap: perovskite ATiO₃ with 2 Al for Ti and 1 O vacancy in 8 formula units, in the lowest arrangement found, stress-free", "what_changes": "A", "about": "These values are gathered from the members' own records, and the series may have further members that aren't given here. A pair of members is compared in the methods that have both. The methods disagree on it if two put it in opposite orders, each by more than any stated margin, and it's otherwise too close to tell if one is within that margin. Signs are counted likewise. A percentage is null where the mean size is within the margin. Agreement between methods doesn't show that they're right.", "quantities": [{"quantity": "1000 over the mean static permittivity"}, {"quantity": "the permittivity between fields of ±1 MV/cm along the most polarisable axis", "methods_and_checks": ["DFT in VASP at 0 K, in small ordered cells, from structures that the learned potential PET-MAD proposed. Each functional has its own relaxations. Of the checks against measurements that bear on such cells, r²SCAN+rVV10 passed none and missed 1, as the members' records say. A doped cell is one arrangement in one shape of cell, either of which can decide the sign of a change."], "agreement": {"margin": 4.1, "all methods": {"on_each_pair's_order": {"agree": 3, "disagree": 0}}, "LDA against r²SCAN+rVV10": {"on_each_pair's_order": {"agree": 3, "disagree": 0}, "mean_difference": -20.7, "mean_absolute_difference_as_percent_of_the_mean_size": 15.7}}}, {"quantity": "the gap, in eV", "methods_and_checks": ["DFT in VASP at 0 K, in small ordered cells, from structures that the learned potential PET-MAD proposed. Each functional has its own relaxations, but for the hybrids and any G₀W₀, which are on the r²SCAN+rVV10 structures. Of the checks against measurements that bear on such cells, HSE06 passed 1 and missed none, as the members' records say. A doped cell is one arrangement in one shape of cell, either of which can decide the sign of a change."], "agreement": {"margin": 0.02, "all methods": {"on_each_pair's_order": {"agree": 3, "disagree": 0}}, "LDA against r²SCAN+rVV10": {"on_each_pair's_order": {"agree": 3, "disagree": 0}, "mean_difference": -0.37, "mean_absolute_difference_as_percent_of_the_mean_size": 15.8}, "HSE06 against r²SCAN+rVV10": {"on_each_pair's_order": {"agree": 3, "disagree": 0}, "mean_difference": 1.15, "mean_absolute_difference_as_percent_of_the_mean_size": 49.1}, "dielectric-dependent hybrid against r²SCAN+rVV10": {"on_each_pair's_order": {"agree": 3, "disagree": 0}, "mean_difference": 1.25, "mean_absolute_difference_as_percent_of_the_mean_size": 53.3}}}]}